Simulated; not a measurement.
{"step": "CCHCHCHC* → CCHCCHC* + H*", "face": "Ru(0001)", "about": "Part of a network of reactions for the thermal atomic layer deposition of Ru on itself. The slab was cut from the crystal at rev-vdW-DF2's lattice (a = 2.711, c = 4.276 Å), and is 6.4 Å thick, with its lowest 50% of atoms held. In rev-vdW-DF2's tests of this slab with Cl, CO and an adatom, a finer k-mesh than the energies' moved an energy of adsorption by up to 0.01 eV (0.5%), a wider cell (where the site was the same) by 0.01 eV (0.6%), and more held layers by 0.07 eV (3.3%), where the percentages are of those energies' mean size.", "method": "Plane-wave PAW DFT in our DFT code. rev-vdW-DF2 made the structures and vibrations, from starts that learned potentials proposed, and r²SCAN+rVV10, optB88-vdW and RPBE are single points on those structures. optB88-vdW is close kin to rev-vdW-DF2, so their agreement shows little, and RPBE has no dispersion, so it binds large fragments too weakly. A star marks what is adsorbed. Each fragment is alone in its cell on a clean face, where a film that grows is crowded and rough. Energies are electronic, with no zero-point energy unless they say so. The slab is Ru64, with its lowest 32 atoms held, in a cell of 1.02 nm² by 22.5 Å, with a dipole correction. Its k-mesh is 2×2 shifted for structures and 3×3 shifted for energies, which are extrapolated from a Gaussian smearing of 0.2 eV. Each energy had a search for lower electronic states. rev-vdW-DF2's also tested for a magnet, and the other methods have spin only where it found one. Wavenumbers are with the slab held still, so by the reduced mass the stretch of a bond to one of its atoms is too low, by up to about half where that atom is much the lighter. Reactants and products are each at their lowest found, and apart, from runs that aren't among those timed here. Atoms count as bonded within 1.22 times the sum of their covalent radii plus 0.1 Å, and hollows of different stacking aren't told apart.", "search": "The learned potential PET-MAD began 18 scans and 40 guesses with the bonds half made, and refined the lowest, which it also tried at 24 other places. Another learned potential climbed from 32 copies of the lowest tops. DFT tried 2 of the lowest paths, and a lower one may exist. Moves between sites and conformers are taken to be faster than the step. One calculator jumped between all these structures, which is the likely cause of any warning on its trajectory's energy.", "known_errors": ["Against 15 barriers of small molecules on Ru, Rh, Ir and NiAl, derived from measurements (three are those of functionals that match molecular beams, one of them RPBE), the mean absolute error was 0.41 eV (46% of the mean size) in rev-vdW-DF2, 0.50 (55%) in r²SCAN+rVV10, 0.35 (39%) in optB88-vdW and 0.16 (18%) in RPBE. On average rev-vdW-DF2 put the 7 from the gas 0.56 eV (77%) too low, the 5 splittings on the surface 0.29 eV (31%) too low and the 3 recombinations 0.28 eV (22%) too high. In rev-vdW-DF2, 29 differences between them of over 0.2 eV (0.87 on average) were 58% off, and 86% had the right sign. So rev-vdW-DF2 missed our pass mark (0.2 eV and 25%, with differences under 50% off and 85% right in sign). RPBE met it. Trends between faces are barely tested. No measured case had a halogen, a precursor or a large ligand, or was on Mo or a silicide.", "A random 162 steps were searched again on PET-MAD alone, about three times as hard and from another seed. In rev-vdW-DF2 its top was over 0.1 eV lower (about 14% of a typical barrier) in 24, and that much higher in 11. Only 10 of the lower ones were converged saddles that lead to the products, and those were at most 0.5 eV lower.", "As a test of the program alone, VASP made r²SCAN+rVV10 single points on the same structures for 1099 steps of smaller fragments without spin. Its barriers differed from our DFT code's by a mean 0.004 eV (0.6% of their mean size), and by at most 0.03."], "outcome": "The top is a saddle that was converged on DFT's forces, with a negative curvature along its mode. DFT relaxations from its two sides gave the structures before and after it. Those could stop at 0.05 eV/Å, so either may be a shelf and no true minimum.", "top_above_the_reactants_eV": {"rev-vdW-DF2": 1.16, "r²SCAN+rVV10": 1.18, "optB88-vdW": 1.29, "RPBE": 1.28, "range": "0.13 eV, 11% of their mean size (0.13 eV without RPBE)"}, "reaction_energy_eV": {"rev-vdW-DF2": 0.57, "r²SCAN+rVV10": 0.56, "optB88-vdW": 0.7, "RPBE": 0.69, "range": "0.14 eV, 22% of their mean size (0.14 eV without RPBE)", "signs": "agree"}, "rates": {"about": "By transition-state theory, at kT/h over the highest in free energy of the top and the two sides, with no tunnelling, diffusion or count of equivalent paths. Where two fragments meet, a constant is per site, and is to be multiplied by both coverages. The adsorbate's atoms vibrate harmonically on a rigid slab, with imaginary modes and those under 50 cm⁻¹ raised to that, which understates the entropy of what is loosely bound.", "°C": [200, 300, 400], "forward": {"rev-vdW-DF2_zero_point_change_to_the_top_eV": -0.21, "rev-vdW-DF2_prefactor_over_the_top_at_300_°C_per_s": "6.1e+12", "log10_rate_constant_per_s": {"rev-vdW-DF2": [2.6, 4.5, 5.8], "r²SCAN+rVV10": [2.3, 4.2, 5.6], "optB88-vdW": [1.2, 3.3, 4.8], "RPBE": [1.3, 3.4, 4.9], "range": [1.4, 1.2, 1.0], "range_without_RPBE": [1.4, 1.2, 1.0]}}, "backward": {"rev-vdW-DF2_zero_point_change_to_the_top_eV": -0.01, "rev-vdW-DF2_prefactor_over_the_top_at_300_°C_per_s": "1.1e+13", "log10_rate_constant_per_s": {"rev-vdW-DF2": [6.9, 8.0, 8.8], "r²SCAN+rVV10": [6.5, 7.7, 8.5], "optB88-vdW": [6.8, 8.0, 8.8], "RPBE": [6.8, 8.0, 8.8], "range": [0.4, 0.3, 0.3], "range_without_RPBE": [0.4, 0.3, 0.3]}}}, "in_rev-vdW-DF2": {"apart": {"CCHCHCHC*": "C to 3 Ru (×2); C to 1 Ru (×2)", "CCHCCHC*": "C to 3 Ru (×3); C to 1 Ru (×2)", "H*": "H to 3 Ru"}, "along_the_path": {"before": {"eV_against_the_top_on_the_structures_mesh": -0.21, "parting_C4–H5_Å": 1.16, "bonded": "C to 3 Ru (×3); C to 1 Ru (×2); H to 1 Ru"}, "top": {"eV_against_the_top_on_the_structures_mesh": 0.0, "parting_C4–H5_Å": 1.55, "bonded": "C to 3 Ru (×3); C to 1 Ru (×2); H to 1 Ru"}, "after": {"eV_against_the_top_on_the_structures_mesh": -0.55, "parting_C4–H5_Å": 2.91, "bonded": "C to 3 Ru (×3); C to 1 Ru (×2); H to 3 Ru"}}, "at_the_top": {"bonds_to_the_slab_Å": {"C1–Ru(s)": [2.0, 2.04, 2.12], "C2–Ru(s)": [2.16], "C4–Ru(s)": [2.1, 2.43, 2.43], "H5–Ru(s)": [1.68], "C6–Ru(s)": [2.16], "C8–Ru(s)": [2.0, 2.04, 2.12]}, "own_bonds_Å": {"C1–C2": 1.46, "C2–H3": 1.1, "C2–C4": 1.48, "C4–C6": 1.48, "C6–H7": 1.1, "C6–C8": 1.46}, "bader_charge_e": -1.29, "bader_charges_e": {"C1": -0.5, "C2": -0.09, "H3": 0.06, "C4": -0.21, "H5": -0.02, "C6": -0.09, "H7": 0.06, "C8": -0.5}, "work_function_eV": {"clean": 5.3, "with_it": 4.93}, "d_band_centre_of_the_bonded_atoms_when_clean_eV": -1.46, "largest_move_of_a_slab_atom_Å": 0.17, "wavenumbers_cm-1": "805i 217 268 337 444 454 463 482 503 530 536 547 632 787 808 986 1059 1074 1079 1224 1236 1794 3019 3020", "structure_Å": "C1 0.00 0.00 1.32; C2 -1.20 -0.39 2.06; H3 -1.16 -1.16 2.84; C4 -2.51 0.17 1.67; H5 -2.51 1.72 1.74; C6 -3.82 -0.39 2.06; H7 -3.87 -1.16 2.84; C8 -5.02 0.00 1.32; Ru(s) 1.54 -0.89 0.16; Ru(s) 0.18 1.56 0.08; Ru(s) -1.20 -0.95 -0.03; Ru(s) -3.83 -0.95 -0.03; Ru(s) -2.51 1.53 0.07; Ru(s) -6.57 -0.89 0.16; Ru(s) -5.21 1.56 0.08"}}, "run_times": ["a search for a fragment's poses with the learned potential PET-MAD (72 atoms): 224 s on 16 vCPUs (AMD EPYC).", "a search for a step's saddles with the learned potential PET-MAD (72 atoms): 579 s on 16 vCPUs (AMD EPYC).", "rev-vdW-DF2 search for a saddle and its ends in our DFT code, with the learned potential PET-MAD choosing the steps (72 atoms): 363 s on 16 vCPUs (AMD EPYC).", "rev-vdW-DF2 relaxation of a slab in our DFT code (64 atoms): 29 s on 16 vCPUs (AMD EPYC).", "rev-vdW-DF2 single point on a slab in our DFT code, with a search for lower electronic states, 3 runs (64 to 72 atoms): 16 to 310 s each on 16 vCPUs (AMD EPYC).", "r²SCAN+rVV10 single point on a slab in our DFT code, with a search for lower electronic states, 2 runs (64 to 72 atoms): 124 to 130 s each on 16 vCPUs (AMD EPYC).", "optB88-vdW single point on a slab in our DFT code, with a search for lower electronic states, 2 runs (64 to 72 atoms): 32 to 39 s each on 16 vCPUs (AMD EPYC).", "RPBE single point on a slab in our DFT code, with a search for lower electronic states, 2 runs (64 to 72 atoms): 24 to 34 s each on 16 vCPUs (AMD EPYC).", "searches for saddles and their ends with a learned potential, and not DFT (72 atoms): 15 s on one shared H100.", "rev-vdW-DF2 force constants of an adsorbate by finite differences in our DFT code, 2 runs (72 atoms): 274 to 276 s each on 16 vCPUs (AMD EPYC)."]}